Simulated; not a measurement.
{"formula": "Ca2Pd4Sn3Sb", "space_group": "P-4m2", "property": "optical response and colour of a metal", "method": {"name": "r²SCAN", "program": "dft", "known_error": "In our tests on 21 metals, its reflectance near 633 nm missed the measured one by 4 percentage points in the median, but by 19 to 28 in copper, TiN and AuAl₂, and in an earlier test by 38 in VN."}, "notes": ["The spectrum is that of independent particles, without local fields or spin–orbit coupling. The free electrons' damping isn't calculated, but taken as 0.1 eV. The transitions between bands are smeared by 0.1 eV, and their lifetimes, which would smooth peaks and dips, are left out.", "A reflectance is a flat surface's at normal incidence, and the colour is that of its mirror reflection in daylight. They and ε are means over polarisations. The film is free-standing and has that mean ε, and the sunlight is AM1.5G. The sphere is far smaller than the wavelength, and a value for a range is a mean over photon energy. The dip is the lowest clear local minimum from 390 to 750 nm, and its place is only rough.", "The lowest plasmon is taken as the first energy at which ε₁ rises through zero with an ε₂ under 2, or under 5 if that zero is sharp. The strongest peak of energy loss can lie far higher. Over 8 eV ε₁ often grazes zero, so the plasmon can be many eV wide, and another zero could have counted. Its energy hasn't been tested against measurement."], "structure": {"cell": {"a": 4.581, "c": 10.731}, "sites": [["Ca", "2g", 0, 0.5, 0.2427], ["Pd", "1a", 0, 0, 0], ["Pd", "1b", 0.5, 0.5, 0], ["Pd", "2g", 0, 0.5, 0.6334], ["Sn", "1c", 0.5, 0.5, 0.5], ["Sn", "2g", 0, 0.5, 0.8764], ["Sb", "1d", 0, 0, 0.5]], "relaxed_in": "r²SCAN", "starting_structure": "a calculated one from the Alexandria database"}, "values": {"unscreened_plasma_energy_of_free_electrons_eV": 4.73, "least_unscreened_plasma_energy_over_polarisations_eV": 2.79, "polarisation_of_plasmon_and_onset": "across c", "lowest_plasmon_eV": 11.88, "interband_onset_eV": null, "reflectance_percent": {"450 nm": 37, "550 nm": 63, "633 nm": 68, "650 nm": 69}, "permittivity_at_633_nm": {"ε1": -9.5, "ε2": 9.7}, "dip_in_reflectance": {"wavelength_nm": 410, "reflectance_percent": 31}, "interband_ε2": {"0.5 eV": 53, "0.75 eV": 49, "1 eV": 48, "1.25 eV": 25, "1.5 eV": 16, "2 eV": 9.0, "3 eV": 5.6, "5 eV": 6.9}, "plasmonic_quality_−ε1/ε2_at_633_nm": 0.99, "colour_CIELAB": {"L*": 83, "a*": -2, "b*": 23, "C*": 24}, "sunlight_absorbed_by_an_opaque_piece_percent": 33, "daylight_through_a_10_nm_film_percent": 46, "width_of_hyperbolic_range_eV": 0.0, "absorption_of_a_small_sphere_in_water_um2_per_um3": {"400 to 700 nm": 34, "700 to 1350 nm": 3.9}, "mean_interband_ε2_from_800_to_2500_nm": 38}, "ground_state": {"method": "r²SCAN", "program": "dft", "energy_above_hull_meV_per_atom": 65, "magnetic_order": "none"}, "notes_on_the_results": {"notes": ["The free electrons' plasma energy is 4.73 eV (5.5 across c and 2.8 along c). The plasmon is given for light polarised across c, where the crystal conducts best. That polarisation's ε₁ first rises through zero at 3.01 eV, but with an ε₂ of 6.2 that is too damped to count as a plasmon. The lowest zero that is sharp, or has little loss, is the plasmon at 11.88 eV.", "Up to 8 eV, the mean ε₂ of the transitions between bands has a local peak of 7.8 at 4.7 eV. For light polarised across c, the ε₂ of the transitions between bands is already over 1 at 0.3 eV, the lowest energy that is looked at, so no onset is given. A clear window, in which it stays under 1 just above the plasmon, is looked for only where the plasmon lies under 5 eV.", "At 633 nm, depending on the polarisation, it reflects 69% across c and 67% along c, a contrast of 2 points.", "Between 0.5 and 5 eV, a small sphere of it in water absorbs with its most prominent peak at 2.62 eV, where its cross-section for each volume is 50 μm² per μm³ and ε is −3.5 + 5.2i for the polarisation that absorbs most. By 5 eV that cross-section has risen further, to 67. The sphere's plasmon needs ε₁ near −3.5 and a small ε₂.", "From 0.47 eV to 0.91 eV, ε₁ is negative for one polarisation and positive for another, and that is the widest of several such stretches. But to count as hyperbolic it has to be larger in size than ε₂ in both, and no such range is 0.05 eV wide. Within that stretch it comes nearest at 0.64 eV, where ε is −66 + 56i across c and 26 + 55i along c."]}, "run_times": {"this_property": ["r²SCAN single point with independent-particle optics (10 atoms, 256 k-points, 128-point k-mesh for the optics, 172 bands, k·p interpolation between the k-points): 3.0 min on 4 vCPUs (Intel Xeon)."]}}